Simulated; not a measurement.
{"formula": "Ti2VZn", "space_group": "P4/mmm", "property": "magnetic ordering temperature, exchange couplings and magnons", "method": {"name": "r²SCAN linear response, with a classical Monte Carlo", "program": "The DFT code and UppASD 6.0.2"}, "notes": ["The spins are turned slightly, with all the electrons free to relax, and the energy is mapped on E = −Σ J e·e over pairs of unit vectors, so a positive J favours parallel spins.", "The Curie–Weiss temperature is much rougher than an ordering temperature, and can have the wrong sign where couplings compete.", "A coupling's neighbours are the number of such pairs that an atom of its first site has, on average.", "The remaining notes are on the crystal's structure and ground state.", "r²SCAN can give a metal moments that are too large, or that the real one lacks, and can choose the wrong order."], "caution": "Some of these results are doubtful; see the notes after them.", "structure": {"cell": {"a": 3.159, "c": 6.291}, "sites": [["Ti", "2g", 0, 0, 0.2505], ["V", "1c", 0.5, 0.5, 0], ["Zn", "1d", 0.5, 0.5, 0.5]], "relaxed_in": "r²SCAN", "starting_structure": "a calculated one from the Alexandria database"}, "values": {"neel_temperature_K": 309, "mean_field_temperature_K": 614, "curie_weiss_temperature_K": -329, "model_keeps_the_order": true, "magnon_bandwidth_meV": 287, "fastest_magnon_speed_km_per_s": 35, "mean_spins_with_what_they_induce_μB": {"V": 2.35}, "chief_couplings": [{"pair": "V–V", "distance_Å": 3.16, "neighbours": 4, "spins": "opposed", "J_meV": -26.3}, {"pair": "V–V", "distance_Å": 4.47, "neighbours": 4, "spins": "parallel", "J_meV": 26.3}, {"pair": "V–V", "distance_Å": 6.32, "neighbours": 4, "spins": "parallel", "J_meV": -15.2}, {"pair": "V–V", "distance_Å": 7.04, "neighbours": 8, "spins": "opposed", "J_meV": -2.2}, {"pair": "V–V", "distance_Å": 7.06, "neighbours": 8, "spins": "opposed", "J_meV": -1.2}, {"pair": "V–V", "distance_Å": 8.92, "neighbours": 8, "spins": "parallel", "J_meV": -1.6}, {"pair": "V–V", "distance_Å": 12.58, "neighbours": 2, "spins": "parallel", "J_meV": 2.8}]}, "ground_state": {"method": "r²SCAN", "program": "dft", "energy_above_hull_meV_per_atom": 0, "magnetic_order": "antiferromagnetic"}, "notes_on_the_results": {"notes": ["In this calculation it is a metal.", "All of one atom's couplings add up to: V +159 meV. In such a sum each counts as positive where it favours this order. The model fades them out between 12 and 24 Å, and each sum is of the faded ones, though the chief couplings are given whole. In the model, parallel spins lie 122 meV per spin above this order, with the structure held.", "In the model this order is stable against every small turn, so no spiral, canting or other order lies lower.", "Couplings that oppose this order cancel 43% of those that favour it. The Monte Carlo's figure is sensitive to errors in that share.", "The magnons are from linear spin-wave theory without anisotropy. The long waves' speed in the slowest direction couldn't be settled. The higher magnons would be broadened by the electrons' spin flips.", "The response is on a k-mesh of 864 points, with a smearing of 0.1 eV.", "A metal's distant couplings converge slowly. In our test on 142 metals of up to 16 atoms, by the force theorem, a k-mesh 1.5 times as fine, with the couplings faded out by 36 Å, changed the mean-field temperature by a median 1%. It changed those stiffnesses and magnon speeds that we would give as values by a median 3%, and one in ten by over 14%, and it reversed the order's stability against small turns in 9 of the metals.", "The remaining notes are on the crystal's structure and ground state.", "Against the structure on which the magnetic orders were first compared, the lowest one's relaxation strains the crystal by up to 1.7% and shifts atoms by up to 0.05 Å."]}, "run_times": {"this_property": ["r²SCAN single point (8 atoms, 108 k-points, spin-polarised, light settings): 9 s on 4 vCPUs (Intel Xeon).", "r²SCAN single point with exchange couplings (8 atoms, 864 k-points, spin-polarised): 7.4 min on 8 vCPUs (Intel Xeon).", "UppASD, classical Heisenberg Monte Carlo temperature scan with the model's ground state and spin waves (2 spins and 942 couplings per cell, supercells of some thousands of spins): 6.6 min on 2 vCPUs (AMD EPYC).", "Together these used 73 vCPU-minutes."]}}